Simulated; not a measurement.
{"step": "Ru(CH2CHCHCH2)(PhEt)* → Ru(CH2CHCHCH)(PhEt)* + H*", "covered_by": "PhEt*, 1 in the cell, or 0.6 a nm²", "abbreviations": {"PhEt": "ethylbenzene, C8H10"}, "face": "Ru(0001)", "about": "Part of a network of reactions for the thermal atomic layer deposition of Ru on itself. The slab was cut from the crystal at rev-vdW-DF2's lattice (a = 2.711, c = 4.276 Å), and is 6.4 Å thick, with its lowest 50% of atoms held. In rev-vdW-DF2's tests of this slab with Cl, CO and an adatom, a finer k-mesh than the energies' moved an energy of adsorption by up to 0.01 eV (0.5%), a wider cell (where the site was the same) by 0.01 eV (0.6%), and more held layers by 0.07 eV (3.3%), where the percentages are of those energies' mean size.", "method": "Plane-wave PAW DFT in our DFT code. rev-vdW-DF2 made the structures and vibrations, from starts that learned potentials proposed, and r²SCAN+rVV10, optB88-vdW and RPBE are single points on those structures. optB88-vdW is close kin to rev-vdW-DF2, so their agreement shows little. RPBE has no dispersion, so it binds large fragments too weakly, to the slab and to each other. A star marks what is adsorbed. Energies are electronic, with no zero-point energy unless they say so. PET-MAD ran with D3 dispersion. The slab is Ru100, with its lowest 50 atoms held, in a cell of 1.59 nm² by 25 Å, with a dipole correction. Its k-mesh is 2×2 shifted for structures and 3×3 shifted for energies, which are extrapolated from a Gaussian smearing of 0.2 eV. Each energy had a search for lower electronic states. rev-vdW-DF2's also tested for a magnet, and the other methods have spin only where it found one. In a bond or a structure the slab's atoms are marked (s) and the layer's (l), and z is from the slab's highest atom under the layer alone. Atoms count as bonded within 1.22 times the sum of their covalent radii plus 0.1 Å, and hollows of different stacking aren't told apart. Wavenumbers are with the slab held still, so by the reduced mass the stretch of a bond to one of its atoms is too low, by up to about half where that atom is much the lighter. The layer is held still too, so the stretch of a heavy atom's bond to one of its light atoms can be several times too low. The layer's copies are spectators, and whatever the equation names is added to them. Every structure has that same count, which stay whole on the slab but are arranged anew, and its energy is taken against the layer alone, as its own search arranged it, which needn't be the lowest way. What is added can squeeze the spectators into the rest of a small cell, which can cost more than on a wide face at this coverage. Only a metal atom that is added, bare or in a complex, may bond to spectators, and not if one of its ligands is their like. Any other bond to one counts as another species, and so as another step. Whether such a layer would form, or last at a process's temperature, isn't tested here. Each reactant and product is at its lowest found, in a cell of its own with the whole layer. But Ru(CH2CHCHCH2)(PhEt)* was sought by landing the free molecule, so a lower form may lie behind a barrier. A path may pass through such a form, and the values still count from the given one.", "the_layer_alone_in_rev-vdW-DF2": {"copies_by_their_bonds": {"C to 1 Ru (×5)": 1}}, "search": "The learned potential PET-MAD began 18 scans and 40 guesses with the bonds half made, tried tops in 80 further arrangements of the spectators, and refined the lowest. A further search put DFT's top on the clean face among the spectators. Another search began from a low pose of Ru(CH2CHCHCH2)(PhEt)* that DFT had relaxed, and DFT also tried pulling that apart. DFT tried only the lowest few paths, and a lower one may exist. Moves between sites, of the spectators too, are taken to be faster than the step.", "known_errors": ["Against 15 barriers of small molecules on Ru, Rh, Ir and NiAl, derived from measurements (three are those of functionals that match molecular beams, one of them RPBE), the mean absolute error was 0.41 eV (46% of the mean size) in rev-vdW-DF2, 0.50 (55%) in r²SCAN+rVV10, 0.35 (39%) in optB88-vdW and 0.16 (18%) in RPBE. On average rev-vdW-DF2 put the 7 from the gas 0.56 eV (77%) too low, the 5 splittings on the surface 0.29 eV (31%) too low and the 3 recombinations 0.28 eV (22%) too high. In rev-vdW-DF2, 29 differences between them of over 0.2 eV (0.87 on average) were 58% off, and 86% had the right sign. So rev-vdW-DF2 missed our pass mark (0.2 eV and 25%, with differences under 50% off and 85% right in sign). RPBE met it. Trends between faces are barely tested. No measured case had a halogen, a precursor or a large ligand, or was on Mo or a silicide.", "In all 26 whole reactions that were checked against tabulated enthalpies (of metal halides, carbonyls and RuO₄), all four methods put the way from the gaseous precursor to the film too far uphill, by a mean 1.6 to 1.9 eV a molecule (47% to 57% of the mean size). Their spread doesn't show this error, and how it's shared among the steps is unknown.", "That check is of clean faces. Among spectators only two values were checked, water's binding among O on Ru and CO's barrier to burning among O on Rh (with 0.44 of a layer, against the measured 0.5), and the mean absolute error was 0.18 eV (20% of the mean size) in rev-vdW-DF2, 0.33 (37%) in r²SCAN+rVV10, 0.18 (21%) in optB88-vdW and 0.27 (30%) in RPBE. These are too few for a pass.", "A lower arrangement may exist. A fragment that is no step's reactant has seldom had such a start.", "Of 161 random states and tops on covered faces, a search twice as long from another seed found one lower by over 0.1 eV for 29 (18%), by 1.12 eV at most, and only a higher one for 25. It found one for 1 of the 2 that had none.", "In 14 random cases with no spin in the narrower cells, VASP's r²SCAN+rVV10 gave the saddles' heights over their two ends within 0.008 eV of this program's on average (1.0% of their mean size), and 0.04 eV at worst."], "outcome": "The top is a saddle that was converged on DFT's forces, with a negative curvature along its mode. DFT relaxations from its two sides gave the structures before and after it. Those could stop at 0.05 eV/Å, so either may be a shelf and no true minimum.", "top_above_the_reactants_eV": {"covered": {"rev-vdW-DF2": 0.21, "r²SCAN+rVV10": 0.15, "optB88-vdW": 0.39, "RPBE": 0.53, "range": "0.38 eV, 119% of their mean size (0.24 eV without RPBE)"}, "clean": {"rev-vdW-DF2": 0.45, "r²SCAN+rVV10": 0.45, "optB88-vdW": 0.56, "RPBE": 0.59}}, "top_above_the_free_molecule_eV": {"covered": {"rev-vdW-DF2": -2.88, "r²SCAN+rVV10": -3.37, "optB88-vdW": -2.71, "RPBE": 0.24, "range": "3.61 eV, 157% of their mean size (0.66 eV without RPBE)", "signs": "differ, but only by RPBE's"}, "clean": {"rev-vdW-DF2": -3.07, "r²SCAN+rVV10": -3.56, "optB88-vdW": -2.86, "RPBE": -0.15}}, "rise_of_the_top_from_the_clean_face_eV": {"rev-vdW-DF2": 0.19, "r²SCAN+rVV10": 0.2, "optB88-vdW": 0.15, "RPBE": 0.38, "range": "0.23 eV, 100% of their mean size (0.05 eV without RPBE)", "signs": "agree"}, "entrance": "PET-MAD pressed the molecule through the layer onto the slab and lifted it off in several ways, and DFT relaxed only the highest point of the lowest one or two, with the height of its centre held and springs that keep its bonds from stretching far, which can raise it. A point whose layer then moved by over 0.8 Å is passed over, so the easiest way in may be lower. It lay 6.4 Å from the slab, and at -0.11 eV against the free molecule in rev-vdW-DF2. So no clear barrier over the gas was seen, but the potential may hide one further in. The layer moved by up to 0.3 Å in that relaxation, so a point further in may lie higher.", "rates": {"about": "By transition-state theory, at kT/h over the highest in free energy of the top and the two sides, with no tunnelling, diffusion or count of equivalent paths. Where two fragments meet, a constant is per site, and is to be multiplied by both coverages. The adsorbate's atoms vibrate harmonically on a rigid slab, with imaginary modes and those under 50 cm⁻¹ raised to that, which understates the entropy of what is loosely bound. They leave out the layer's own vibrations and the entropy of its arrangements. The products apart have no energy here, so no rise to them is counted.", "°C": [200, 300, 400], "forward": {"rev-vdW-DF2_zero_point_change_to_the_top_eV": -0.14, "rev-vdW-DF2_prefactor_over_the_top_at_300_°C_per_s": "1.2e+12", "log10_rate_constant_per_s": {"rev-vdW-DF2": [11.3, 11.5, 11.6], "r²SCAN+rVV10": [11.9, 12.0, 12.0], "optB88-vdW": [9.4, 9.9, 10.2], "RPBE": [7.9, 8.7, 9.2], "range": [4.0, 3.3, 2.8], "range_without_RPBE": [2.5, 2.1, 1.8]}}, "from_the_gas": {"about": "Of an ideal gas that is trapped at every collision, and then either leaves or takes this step, on 15 sites a nm². It assumes a free way to where the path begins, which may be a ready hole in the layer, so the real chance may be orders of magnitude lower.", "collisions_per_site_and_s_at_10_Pa": [5000.0, 4500.0, 4200.0], "log10_chance_per_collision_if_the_way_in_is_free": {"rev-vdW-DF2": [0.0, 0.0, 0.0], "r²SCAN+rVV10": [0.0, 0.0, 0.0], "optB88-vdW": [0.0, 0.0, 0.0], "RPBE": [-6.3, -6.1, -6.0], "range": [6.3, 6.1, 6.0], "range_without_RPBE": [0.0, 0.0, 0.0]}}}, "in_rev-vdW-DF2": {"apart": {"Ru(CH2CHCHCH2)(PhEt)*": "Ru to 3 Ru; C to 1 Ru (×6)"}, "along_the_path": {"before": {"eV_against_the_top_on_the_structures_mesh": -0.18, "parting_C9–H11_Å": 1.14, "bonded": "Ru to 3 Ru; H to 1 Ru; C to 1 Ru (×6)"}, "top": {"eV_against_the_top_on_the_structures_mesh": 0.0, "parting_C9–H11_Å": 1.49, "bonded": "Ru to 3 Ru; C to 1 Ru (×7); H to 1 Ru"}, "after": {"eV_against_the_top_on_the_structures_mesh": -0.6, "parting_C9–H11_Å": 2.76, "bonded": "Ru to 3 Ru; C to 2 Ru; H to 3 Ru; C to 1 Ru (×6)"}}, "at_the_top": {"bonds_to_the_slab_Å": {"Ru1–Ru(s)": [2.51, 2.55, 2.73], "C9–Ru(s)": [2.13], "H11–Ru(s)": [1.67], "C19–Ru(s)": [2.3], "C20–Ru(s)": [2.22], "C22–Ru(s)": [2.19], "C24–Ru(s)": [2.21], "C26–Ru(s)": [2.31], "C28–Ru(s)": [2.22]}, "own_bonds_Å": {"Ru1–C2": 2.2, "Ru1–C5": 2.17, "C2–C5": 1.43, "Ru1–C7": 2.16, "C5–C7": 1.43, "Ru1–C9": 2.28, "C7–C9": 1.45, "C12–C16": 1.53, "C16–C19": 1.51, "C19–C20": 1.43, "Ru1–C22": 2.5, "C20–C22": 1.48, "Ru1–H23": 1.92, "C22–H23": 1.15, "C22–C24": 1.48, "C24–C26": 1.43, "C19–C28": 1.47, "C26–C28": 1.46}, "bader_charge_e": -0.7, "bader_charges_e": {"Ru1": 0.34, "C2": -0.15, "C5": -0.1, "C7": -0.09, "C9": -0.27, "C12": 0.03, "C16": 0.04, "C19": -0.08, "C20": -0.11, "C22": -0.15, "C24": -0.11, "C26": -0.11, "C28": -0.11}, "work_function_eV": {"the_layer_alone": 4.48, "with_it": 3.77}, "wavenumbers_cm-1": "748i 57 65 75 98 104 138 140 145 149 166 203 208 210 303 324 342 363 370 391 404 427 453 472 476 513 544 553 618 659 699 703 752 771 782 830 830 846 859 867 898 908 924 926 944 982 990 1024 1024 1034 1105 1132 1133 1164 1180 1187 1218 1223 1265 1297 1336 1349 1354 1355 1372 1383 1398 1426 1439 1445 1447 1824 2377 2720 2923 2935 2967 3002 3005 3012 3012 3013 3022 3045 3052 3061 3086", "to_the_nearest_spectators_Å": ["H3–H(l) 2.18"], "structure_Å": "Ru1 0.00 0.00 2.01; C2 0.76 -0.53 4.00; H3 1.78 -0.90 3.87; H4 0.15 -1.14 4.67; C5 0.48 0.87 3.94; H6 -0.32 1.31 4.54; C7 1.07 1.65 2.90; H8 0.74 2.68 2.75; C9 2.03 1.03 2.02; H10 2.72 0.32 2.49; H11 2.97 2.13 1.65; C12 -6.14 -0.56 4.26; H13 -5.23 -0.25 4.79; H14 -6.31 -1.63 4.47; H15 -6.99 0.01 4.66; C16 -5.98 -0.30 2.75; H17 -5.88 0.78 2.56; H18 -6.93 -0.61 2.25; C19 -4.80 -1.04 2.16; C20 -3.54 -0.38 2.10; H21 -3.51 0.66 2.45; C22 -2.25 -1.10 2.05; H23 -1.56 -0.71 2.89; C24 -2.37 -2.57 2.11; H25 -1.51 -3.12 2.49; C26 -3.63 -3.23 2.12; H27 -3.66 -4.28 2.44; C28 -4.90 -2.51 2.09; H29 -5.72 -2.97 2.65; Ru(s) -1.49 -0.65 0.04; Ru(s) 1.30 -0.61 -0.05; Ru(s) -0.13 1.79 -0.04; Ru(s) 2.59 1.72 0.08; Ru(s) -4.20 -0.56 -0.01; Ru(s) -2.78 -3.02 -0.01; Ru(s) -5.50 -2.95 0.00; H(l) 2.91 -2.20 2.53"}}, "doubts": ["Some of these results are doubtful; see the notes after them."], "notes_on_the_results": {"doubts": ["Ru(CH2CHCHCH2)(PhEt)* is 0.33 eV higher in rev-vdW-DF2 in the lowest pose found with no bond past the usual limit.", "Ru(CH2CHCHCH2)(PhEt)* on the clean face is 0.16 eV higher in rev-vdW-DF2 in the lowest pose found with no bond past the usual limit."]}, "run_times": ["a search for a fragment's layers with the learned potential PET-MAD (208 atoms): 3,954 s on 16 vCPUs (AMD EPYC).", "anneals by molecular dynamics, and relaxations with a learned potential, and not DFT (118 atoms): 92 s on one shared H100.", "relaxations with a learned potential, and not DFT (118 atoms): 2 s on one shared H100.", "rev-vdW-DF2 relaxation of a slab in our DFT code, 5 runs (118 atoms): 200 to 298 s each on 16 vCPUs (AMD EPYC).", "rev-vdW-DF2 single point on a slab in our DFT code, with a search for lower electronic states, 3 runs (118 to 147 atoms): 70 to 1,110 s each on 16 vCPUs (AMD EPYC, Intel Xeon).", "a search for a fragment's poses with the learned potential PET-MAD (129 atoms): 1,349 s on 16 vCPUs (AMD EPYC).", "a search for a step's saddles with the learned potential PET-MAD, 4 runs (129 to 147 atoms): 491 to 3,305 s each on 16 vCPUs (AMD EPYC, Intel Xeon).", "a search for a fragment's poses among spectators with the learned potential PET-MAD (147 atoms): 1,847 s on 16 vCPUs (AMD EPYC).", "rev-vdW-DF2 search for a saddle and its ends in our DFT code, with the learned potential PET-MAD choosing the steps, 5 runs (147 atoms): 1,057 to 5,909 s each on 16 vCPUs (AMD EPYC, Intel Xeon).", "r²SCAN+rVV10 single point on a slab in our DFT code, with a search for lower electronic states, 2 runs (118 to 147 atoms): 305 to 549 s each on 16 vCPUs (AMD EPYC).", "optB88-vdW single point on a slab in our DFT code, with a search for lower electronic states, 2 runs (118 to 147 atoms): 111 to 114 s each on 16 vCPUs (AMD EPYC, Intel Xeon).", "RPBE single point on a slab in our DFT code, with a search for lower electronic states, 2 runs (118 to 147 atoms): 70 to 91 s each on 16 vCPUs (AMD EPYC).", "rev-vdW-DF2 force constants of an adsorbate by finite differences in our DFT code, 5 runs (147 atoms): 1,309 to 2,134 s each on 16 vCPUs (AMD EPYC, Intel Xeon)."]}